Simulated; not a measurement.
{"what": "the Si 2p, Ti 2p and O 1s XPS lines at a defect", "defect": "a vacancy of O", "place": "2.0 Å from the electrode's outer plane at interface 2", "stack": "amorphous HfO₂ and amorphous SiO₂ between TiN(001) electrodes with 1.7 more O per nm²", "series": ["XPS lines: A vacancy of O, in a stack of amorphous HfO₂ and amorphous SiO₂ between TiN(001) electrodes with 1.7 more O per nm², by its depth"], "model": "The clean cell has 311 atoms and an area of 116 Å², with sides of 10.8 and 10.8 Å. It repeats the electrode and the oxide with no vacuum, so it's a shorted capacitor with two interfaces, whose outer planes of metal are 23.0 Å apart. The amorphous HfO₂ lies at interface 1 and reaches 12.2 Å from it, and the amorphous SiO₂ at interface 2. The electrode is 5 atomic planes of rock-salt TiN(001). It has r²SCAN's lattice. The oxide has 2 O atoms beyond its formula for each interface. So thin a glass lies partly in layers along the electrodes. The clean stack has fields of its own, which a charged defect feels: its bands fall towards the boundary between the oxides from both sides, by about 1.2 eV through the SiO₂. The learned potential PET-MAD melted the oxide and cooled it over 19 ps to its bulk's density, with springs that kept the electrode whole, the silica fully bonded and the layers from mixing. r²SCAN took the lowest of 3 such stacks, tried 56 local disturbances on it (none of the last round lowered it by over 0.06 eV), and relaxed its atoms and period. It is one model, and a real interface has many structures. A barrier comes from a straight line through the oxide's inner potentials, extended towards the metal, though in a glass they can bend. ", "method": "XPS binding energies by ΔSCF in VASP 6.6.1, with plane waves to 420 eV and PAW potentials, in the meta-GGA r²SCAN, the meta-GGA LAK and the GGA PBEsol, each self-consistent. A binding energy is the total energy with one core electron taken from one atom, less the ground state's, with the atoms held. The valence electrons relax about the hole. The hole is spherical and has no spin, and the other core electrons are frozen, so there are no multiplets, spin–orbit splittings, satellites or widths. The structures were relaxed beforehand in our DFT code's r²SCAN. The runs have the one k-point (¼, ¼, 0), 0.2 eV of Gaussian smearing and no spin. The electron goes to the Fermi level, so the cell stays neutral. The hole's periodic images are removed by this study's own model of a Gaussian charge between grounded plates, with the oxide's calculated optical permittivity. The metal's electrons screen the hole, partly on its own atom, whose gain is counted in the bands within about 1 eV of the Fermi level. Holes are made only in the metal and within about 5.5 Å of it, since in so small a cell a further one and its images can pull the oxide's conduction band down to the Fermi level. The defect has the lowest form that a search found near its site, from starts that were built by rule or proposed by learned potentials. It's named as it was built, and its bonds show what it became. Only a few of the added and near atoms have a hole. Most near ones were picked for a bond to an added atom or for the largest change of their potential in our DFT code, so they aren't typical. The Fermi level sets its charge. Its own images are removed by that model too, with the static permittivity and a charge that is fitted to the far atoms' levels. The PAW files are Hf_sv_GW, N, O, Si_GW and Ti_sv. Where mixing didn't settle, a run went on by direct minimisation, and any error from FEXCP is that first try's.", "known_errors": "Against measurements, this study's HSE06 values (r²SCAN's at metals) were off on average by 0.32 eV (28.4%) in 55 shifts of atoms at interfaces or defects (with the right sign in 50 of the 51 of 0.3 eV or more), 0.33 eV (12.1%) in 16 shifts between layers (with the right sign in 16 of the 16 of 0.3 eV or more) and 0.42 eV (42% of a typical shift of 1 eV) in 38 lines counted from another element's or from a metal's Fermi level. Our marks are 25% with nine right signs in ten for each of the first two groups, and 0.5 eV for the third. By those, the first misses. Without GeO₂'s values, whose miss led us to change Ge's PAW file, the first group was 0.29 eV (26.6%) off, and the first misses. 49 more measured values have no calculated one. A measured peak's assignment to a bonding is itself often inferred, and some were measured on another shell, as Ga's and Ge's 3d. Of the shifts in the first two groups, Si's 36 were 0.20 eV (10.8%) off; O's 12 were 0.50 eV (32.1%) off. As a test of the frozen core, HSE06's shifts between gas molecules were set against all-electron ΔSCF in PySCF: Si 2p was, on average over 5 shifts, 0.26 eV (12%) too large; Ti 2p was, in one shift, 0.29 eV (7%) too large; O 1s was, on average over 15 shifts, 0.02 eV (1%) off. The oxide's binding energies include this model's interface dipole, and are probably too high: against 18 measurements, such stacks' barriers for electrons in our DFT code's HSE06 were 0.8 eV off on average (25%) with oxidised interfaces and 1.3 eV (42%) with stoichiometric ones, mostly too low. In r²SCAN, in two stacks on Ru, a 4 × 4 mesh of k-points lowered the metal's line by 0.12 to 0.13 eV, which can be most of a metal atom's shift, and six of the oxide's by up to 0.06 eV (6% of a shift of 1 eV). In four stacks, twice the area moved eight of the oxide's lines by −0.07 to +0.12 eV. It raised most those whose hole draws part of an electron into the oxide, as happens where the barrier is low. ", "notes": ["The clean stack has fields of its own, which a charged defect feels: its bands fall towards the boundary between the oxides from both sides, by about 1.2 eV through the SiO₂. "], "conventions": "A shift is positive where the binding energy is higher, and counts from a layer's mean line in the clean stack: Si 2p from that of the amorphous SiO₂, Ti 2p from that of the electrode and O 1s from that of the amorphous HfO₂. A mean line is that of the layer's regular inner atoms, with their mean initial state and the mean screening of up to three of them. In the oxide they are those 3 to 5.5 Å from the metal, which screens them more than it would a thick film, and so unevenly that this zero is uncertain by a few tenths of an eV. A shift's initial-state part is that of the core's Kohn–Sham level in the ground state, and its final-state part is the rest, which comes from how the hole is screened. Each binding energy is calculated as a difference from the same line in a gas, and put on an absolute scale by the measured Si 2p at 107.3 eV in SiH₄ (as given in Ozaki, arXiv:1607.05544, 2016), Ti 2p₃/₂ at 465.4 eV in TiCl₄ (as given in Kahk, Faraday Discuss., 236, 364, 2022) and O 1s at 539.9 eV in H₂O (as given in Huang, J. Chem. Theory Comput., 20, 7990, 2024). A shift uses no measured value. Bader charges are our DFT code's, in r²SCAN, without the hole. Atoms keep their numbers in the clean stack. A depth counts from the plane that divides two layers, which an interface's own atoms can lie on either side of. Added atoms follow the last. A change is an atom's binding energy with the defect, less its own in the clean stack. Places in Å count from the defect's centre, with z across the layers.", "mean_lines_of_the_clean_stack": [{"line": "Ti 2p", "layer": "electrode", "inner_atoms": 13, "of_which_a_hole_counts_in_the_mean": 1, "shift_eV": "the zero", "Ti 2p₃/₂ binding energy from the Fermi level, eV": {"r²SCAN": 455.13, "LAK": 455.0, "PBEsol": 455.57}, "standard_deviation_of_their_initial_state_shifts_in_PBEsol_eV": 0.04}, {"line": "O 1s", "layer": "amorphous HfO₂", "inner_atoms": 14, "of_which_a_hole_counts_in_the_mean": 3, "shift_eV": "the zero", "O 1s binding energy from the Fermi level, eV": {"r²SCAN": 531.36, "LAK": 531.4, "PBEsol": 531.33}, "standard_deviation_of_their_initial_state_shifts_in_PBEsol_eV": 0.29, "part of the line that is screening by the other layers, in the continuum model, eV": -0.28}, {"line": "Si 2p", "layer": "amorphous SiO₂", "inner_atoms": 7, "of_which_a_hole_counts_in_the_mean": 3, "shift_eV": "the zero", "Si 2p binding energy from the Fermi level, eV": {"r²SCAN": 103.44, "LAK": 103.65, "PBEsol": 103.13}, "standard_deviation_of_their_initial_state_shifts_in_PBEsol_eV": 0.3, "part of the line that is screening by the other layers, in the continuum model, eV": -0.77}, {"line": "O 1s", "layer": "amorphous SiO₂", "inner_atoms": 12, "of_which_a_hole_counts_in_the_mean": 3, "shift_eV": {"r²SCAN": 1.3, "LAK": 1.36, "PBEsol": 1.25}, "O 1s binding energy from the Fermi level, eV": {"r²SCAN": 532.67, "LAK": 532.76, "PBEsol": 532.59}, "standard_deviation_of_their_initial_state_shifts_in_PBEsol_eV": 0.3, "part of the line that is screening by the other layers, in the continuum model, eV": -0.7}], "the_same_atoms_in_the_clean_stack": [{"atom": "Si283", "place": "3.5 Å into the amorphous SiO₂ from the electrode's outer plane at interface 2", "bonds_angstrom": {"O279": 1.612, "O266": 1.628, "O255": 1.628, "O306": 1.633}, "bader_charge": 3.35, "Si 2p shift, eV": {"r²SCAN": -0.51, "LAK": -0.52, "PBEsol": -0.48}, "parts_of_PBEsol's_shift_eV": {"initial_state": -0.37, "final_state": -0.11}, "Si 2p binding energy from the Fermi level, eV": {"r²SCAN": 102.93, "LAK": 103.13, "PBEsol": 102.65}, "its_gain_of_electrons_with_the_hole_in_r²SCAN": 0.0}, {"atom": "Ti20", "place": "in the electrode's outer plane at interface 2", "bonds_angstrom": {"O279": 1.826, "N9": 2.086, "N17": 2.117, "N16": 2.153, "N8": 2.175, "N38": 2.328}, "bader_charge": 2.08, "Ti 2p shift, eV": {"r²SCAN": 1.01, "LAK": 1.06, "PBEsol": 0.85}, "parts_of_PBEsol's_shift_eV": {"initial_state": 0.7, "final_state": 0.15}, "Ti 2p₃/₂ binding energy from the Fermi level, eV": {"r²SCAN": 456.14, "LAK": 456.06, "PBEsol": 456.42}}, {"atom": "O255", "place": "4.6 Å into the amorphous SiO₂ from the electrode's outer plane at interface 2", "bonds_angstrom": {"Si289": 1.613, "Si283": 1.628}, "bond_angles_degrees": [151], "bader_charge": -1.68, "O 1s shift, eV": {"r²SCAN": 1.18, "LAK": 1.24, "PBEsol": 1.12}, "parts_of_PBEsol's_shift_eV": {"initial_state": -0.3, "final_state": 1.42}, "O 1s binding energy from the Fermi level, eV": {"r²SCAN": 532.54, "LAK": 532.65, "PBEsol": 532.45}, "its_gain_of_electrons_with_the_hole_in_r²SCAN": 0.0}], "with_the_defect": [{"place": "2.0 Å into the amorphous SiO₂ from the electrode's outer plane at interface 2", "new_bonds_angstrom": {"Ti20–Si283": 2.87}, "atoms_with_a_hole": [{"atom": "Si283", "which": "1.1 Å from the defect's centre", "place": "3.0 Å into the amorphous SiO₂ from the electrode's outer plane at interface 2", "bonds_angstrom": {"O255": 1.663, "O266": 1.671, "O306": 1.686, "Ti20": 2.871}, "bader_charge": 2.07, "Si 2p shift, eV": {"r²SCAN": -2.24, "LAK": -2.29, "PBEsol": -2.02}, "parts_of_PBEsol's_shift_eV": {"initial_state": -1.09, "final_state": -0.93}, "Si 2p binding energy from the Fermi level, eV": {"r²SCAN": 101.2, "LAK": 101.36, "PBEsol": 101.11}, "its_gain_of_electrons_with_the_hole_in_r²SCAN": 0.0, "change_eV": {"r²SCAN": -1.73, "LAK": -1.77, "PBEsol": -1.54}, "parts_of_PBEsol's_change_eV": {"initial_state": -0.72, "final_state": -0.82}}, {"atom": "Ti20", "which": "1.9 Å from the defect's centre", "place": "in the electrode's outer plane at interface 2", "bonds_angstrom": {"N9": 2.05, "N17": 2.112, "N8": 2.159, "N16": 2.162, "N38": 2.251, "Si283": 2.871}, "bader_charge": 1.88, "Ti 2p shift, eV": {"r²SCAN": 0.44, "LAK": 0.52, "PBEsol": 0.28}, "parts_of_PBEsol's_shift_eV": {"initial_state": 0.34, "final_state": -0.06}, "Ti 2p₃/₂ binding energy from the Fermi level, eV": {"r²SCAN": 455.56, "LAK": 455.52, "PBEsol": 455.85}, "change_eV": {"r²SCAN": -0.57, "LAK": -0.54, "PBEsol": -0.57}, "parts_of_PBEsol's_change_eV": {"initial_state": -0.36, "final_state": -0.21}}, {"atom": "O255", "which": "2.2 Å from the defect's centre", "place": "4.0 Å into the amorphous SiO₂ from the electrode's outer plane at interface 2", "bonds_angstrom": {"Si289": 1.595, "Si283": 1.663}, "bond_angles_degrees": [166], "bader_charge": -1.69, "O 1s shift, eV": {"r²SCAN": 0.26, "LAK": 0.32, "PBEsol": 0.24}, "parts_of_PBEsol's_shift_eV": {"initial_state": -0.8, "final_state": 1.04}, "O 1s binding energy from the Fermi level, eV": {"r²SCAN": 531.62, "LAK": 531.73, "PBEsol": 531.57}, "its_gain_of_electrons_with_the_hole_in_r²SCAN": 0.0, "change_eV": {"r²SCAN": -0.92, "LAK": -0.92, "PBEsol": -0.88}, "parts_of_PBEsol's_change_eV": {"initial_state": -0.5, "final_state": -0.38}}], "near_atoms_angstrom": {"Si283": [0.36, 0.25, -0.96], "Ti20": [0.06, -0.14, 1.87], "O255": [-0.35, -0.85, -1.98], "O306": [-0.05, 1.75, -1.61], "O266": [1.96, 0.08, -1.4], "N9": [-0.32, 1.86, 2.11], "N17": [-2.0, -0.57, 2.03], "N8": [2.18, 0.26, 2.0], "N16": [0.47, -2.25, 2.03], "O296": [1.7, 2.77, -0.03], "O303": [-1.92, -2.67, 0.09], "Si260": [0.37, 3.15, -0.91], "O310": [2.67, -2.03, 0.01], "Si261": [2.75, -1.32, -1.43], "Ti13": [1.79, 2.35, 1.76], "Si289": [-0.98, -2.16, -2.65], "Ti21": [-2.43, 1.46, 2.18]}, "PBEsol's initial-state changes of the near atoms' lines, with no hole, eV": {"Si283 2p": -0.72, "Ti20 2p": -0.36, "O255 1s": -0.5, "O306 1s": -0.48, "O266 1s": -0.48, "N9 1s": 0.08, "N17 1s": 0.1, "N8 1s": 0.07, "N16 1s": 0.05, "O296 1s": 0.01, "O303 1s": 0.02, "Si260 2p": -0.2, "O310 1s": -0.01, "Si261 2p": -0.17, "Ti13 2p": -0.03, "Si289 2p": -0.23, "Ti21 2p": 0.04}}], "agreement_of_the_functionals_on_the_changes": {"margin": 0.1, "all methods": {"on_each_atom's_sign": {"agree": 3, "disagree": 0}, "on_each_pair's_order": {"agree": 3, "disagree": 0}}, "LAK against r²SCAN": {"on_each_atom's_sign": {"agree": 3, "disagree": 0}, "on_each_pair's_order": {"agree": 3, "disagree": 0}, "mean_difference": -0.00333, "mean_absolute_difference_as_percent_of_the_mean_size": 2.2, "mean_absolute_difference_in_changes_between_atoms_as_percent_of_their_mean_size": 6.0}, "PBEsol against r²SCAN": {"on_each_atom's_sign": {"agree": 3, "disagree": 0}, "on_each_pair's_order": {"agree": 3, "disagree": 0}, "mean_difference": 0.0767, "mean_absolute_difference_as_percent_of_the_mean_size": 7.1, "mean_absolute_difference_in_changes_between_atoms_as_percent_of_their_mean_size": 16.4}}, "median minutes for one hole on 32 CPUs, with each functional starting from the last one's orbitals": {"PBEsol": 21.2, "r²SCAN": 11.9, "LAK": 12.8}, "run_times": ["single points of the ground state in VASP, in PBEsol, then r²SCAN, then LAK, 2 runs (310 to 311 atoms): 1,918 to 2,135 s each on 32 vCPUs (AMD EPYC).", "single points with a core hole in VASP, in PBEsol, then r²SCAN, then LAK, 15 runs (310 to 311 atoms): 1,537 to 6,533 s each on 32 vCPUs (AMD EPYC, Intel Xeon)."]}